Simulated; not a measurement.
{"material": "Tl(0001) on B-ended NbB₂(0001) (aluminium diboride structure)", "family": "metal films on borides", "design": {"metal": "Tl(0001)", "substrate": "NbB2(0001):B"}, "interface": "Tl(0001) on B-ended NbB₂(0001) (aluminium diboride structure)", "metal_structure": "hcp", "model": "A clean film on a clean face, at 0 K. It is strained to a common cell with at least six of its atoms to a layer, and never to a smaller one or a multiple of that, even where the two lattices match, so it usually meets the face at many different sites. The work of adhesion is the work to part them, or twice the metal's surface energy if that is less. The contact angle follows from it by the Young–Dupré equation.", "method": "r²SCAN+rVV10 with PAW at 450 eV, in the DFT code. The learned potential PET-MAD searched for the face's reconstruction and the film's placing, and DFT relaxed the lowest that it found, with the ceramic's lower half held and the film's outer layers rigid. There is no dipole correction. Each material's crystal and surface energy, and an insulator's band edges, were calculated once beforehand, and aren't among this design's timed runs.", "check_against_measurements": {"summary": "The work of adhesion was compared with published wetting, mostly read at second hand (Samsonov 1973, Passerone 2006 and 2007, and others). Nearly all is of liquid drops, whose works were divided by 0.78, the median ratio of the liquids' measured tensions to the calculated surface energies. On 18 pairs, changes were 1.21 J/m² off, against 1.36 for predicting none. All 18 were calculated to wet fully, though 13 were measured at over 90°, perhaps on oxidised faces. Each value is then twice the metal's surface energy, whatever the substrate. With one disputed pair, Cu on TiB₂, the method is no better than predicting no change. The height is unchecked. Those pairs are all on TiB₂, ZrB₂ and HfB₂, so the other borides are unchecked, as are films of Sb, Bi and compounds.", "properties": {"work of adhesion": {"bar": "missed, with an error in a change of 1.21 J/m² where at most 0.45 was allowed, and 55% of signs right where 80% were needed", "least_change_taken_as_resolved": "1.3 J/m²"}}}, "work_of_adhesion_J_per_m2": 0.94, "work_to_part_J_per_m2": 1.47, "work_to_part_before_sides_relax_J_per_m2": 1.6, "work_to_part_by_PET_MAD_J_per_m2": 0.91, "given_back_as_sides_relax_J_per_m2": {"film": 0.12, "ceramic": 0.0}, "contact_angle_degrees": 0, "metal_surface_energy_J_per_m2": 0.47, "ceramic_surface_energy_mean_of_both_faces_J_per_m2": 3.32, "first_layer_above_highest_ceramic_atom_angstrom": 2.56, "first_layer_to_nearest_ceramic_atom": {"Tl–B": {"least_angstrom": 2.67, "mean_angstrom": 2.72, "film_atoms": 7, "film_atoms_near_the_least": 7, "near_means_within_angstrom": 0.35}, "Tl–Nb": {"least_angstrom": 4.04, "mean_angstrom": 4.38, "film_atoms": 7, "film_atoms_near_the_least": 2, "near_means_within_angstrom": 0.35}}, "in_the_top_angstrom_of_a_cell_of_the_bare_face": "2 B", "area_angstrom2": 74.9, "film_principal_strains": [0.0074, 0.0074], "angle_as_laid_between_film_shortest_in_plane_bond_and_face_shortest_repeat_degrees": 19.1, "k_mesh": [3, 3, 1], "structure_relaxed_by_PET_MAD": {"cell_angstrom": [[9.299, 0.0, 0.0], [4.65, 8.053, 0.0], [0.0, 0.0, 30.377]], "elements": ["B", "B", "B", "B", "B", "B", "B", "B", "B", "B", "B", "B", "B", "B", "B", "B", "B", "B", "Nb", "Nb", "Nb", "Nb", "Nb", "Nb", "Nb", "Nb", "Nb", "B", "B", "B", "B", "B", "B", "B", "B", "B", "B", "B", "B", "B", "B", "B", "B", "B", "B", "Nb", "Nb", "Nb", "Nb", "Nb", "Nb", "Nb", "Nb", "Nb", "B", "B", "B", "B", "B", "B", "B", "B", "B", "B", "B", "B", "B", "B", "B", "B", "B", "B", "Nb", "Nb", "Nb", "Nb", "Nb", "Nb", "Nb", "Nb", "Nb", "Tl", "Tl", "Tl", "Tl", "Tl", "Tl", "Tl", "Tl", "Tl", "Tl", "Tl", "Tl", "Tl", "Tl", "Tl", "Tl", "Tl", "Tl", "Tl", "Tl", "Tl", "Tl", "Tl", "Tl", "Tl", "Tl", "Tl", "Tl"], "positions_angstrom": [[4.65, 6.265, 13.676], [1.55, 0.894, 13.674], [3.103, 3.578, 13.682], [7.745, 6.262, 13.682], [4.649, 0.894, 13.68], [6.2, 3.577, 13.686], [10.851, 6.268, 13.686], [7.752, 0.895, 13.678], [9.302, 3.576, 13.683], [6.202, 7.159, 13.686], [3.099, 1.791, 13.679], [4.65, 4.472, 13.684], [9.3, 7.158, 13.675], [6.199, 1.788, 13.683], [7.751, 4.476, 13.676], [12.398, 7.154, 13.681], [9.295, 1.794, 13.685], [10.848, 4.476, 13.674], [9.298, -0.0, 12.012], [10.85, 2.684, 12.007], [12.4, 5.366, 12.007], [3.101, -0.0, 12.005], [4.65, 2.683, 11.985], [6.197, 5.366, 12.004], [6.199, 0.001, 12.002], [7.746, 2.684, 12.002], [9.298, 5.369, 12.012], [4.649, 6.265, 10.334], [1.548, 0.894, 10.334], [3.098, 3.58, 10.333], [7.748, 6.263, 10.335], [4.648, 0.893, 10.332], [6.2, 3.58, 10.332], [10.848, 6.263, 10.335], [7.75, 0.894, 10.334], [9.299, 3.579, 10.335], [6.199, 7.158, 10.335], [3.097, 1.788, 10.332], [4.649, 4.475, 10.332], [9.298, 7.156, 10.333], [6.2, 1.788, 10.331], [7.75, 4.474, 10.333], [12.398, 7.157, 10.334], [9.298, 1.789, 10.335], [10.848, 4.474, 10.334], [0.0, 0.0, 8.665], [1.55, 2.684, 8.665], [3.1, 5.369, 8.665], [3.1, 0.0, 8.665], [4.65, 2.684, 8.665], [6.199, 5.369, 8.665], [6.199, 0.0, 8.665], [7.749, 2.684, 8.665], [9.299, 5.369, 8.665], [4.649, 6.264, 6.991], [1.549, 0.895, 6.991], [3.099, 3.579, 6.991], [7.749, 6.264, 6.991], [4.649, 0.895, 6.991], [6.199, 3.579, 6.991], [10.848, 6.264, 6.991], [7.749, 0.895, 6.991], [9.299, 3.579, 6.991], [6.2, 7.159, 6.991], [3.1, 1.79, 6.991], [4.65, 4.474, 6.991], [9.3, 7.159, 6.991], [6.2, 1.79, 6.991], [7.75, 4.474, 6.991], [12.4, 7.159, 6.991], [9.3, 1.79, 6.991], [10.85, 4.474, 6.991], [0.0, 0.0, 5.5], [1.55, 2.685, 5.5], [3.1, 5.369, 5.5], [3.1, 0.0, 5.5], [4.65, 2.685, 5.5], [6.2, 5.369, 5.5], [6.2, 0.0, 5.5], [7.749, 2.685, 5.5], [9.299, 5.369, 5.5], [11.887, 8.25, 16.201], [15.228, 9.404, 16.23], [15.871, 12.866, 16.23], [18.547, 10.616, 15.976], [14.566, 5.979, 16.212], [21.877, 11.686, 16.179], [17.882, 7.107, 16.216], [10.585, 6.806, 19.342], [13.904, 7.965, 19.328], [14.574, 11.405, 19.332], [17.241, 9.105, 19.303], [17.884, 12.563, 19.318], [20.544, 10.267, 19.307], [16.56, 5.652, 19.32], [11.901, 8.308, 22.119], [15.223, 9.458, 22.119], [15.887, 12.909, 22.119], [18.544, 10.608, 22.119], [14.558, 6.007, 22.119], [21.865, 11.759, 22.119], [17.88, 7.157, 22.119], [10.573, 6.774, 24.877], [13.894, 7.924, 24.877], [14.558, 11.375, 24.877], [17.215, 9.074, 24.877], [17.88, 12.526, 24.877], [20.536, 10.225, 24.877], [16.551, 5.623, 24.877]]}, "structure_relaxed_by_DFT": {"cell_angstrom": [[9.299, 0.0, 0.0], [4.65, 8.053, 0.0], [0.0, 0.0, 30.377]], "elements": ["B", "B", "B", "B", "B", "B", "B", "B", "B", "B", "B", "B", "B", "B", "B", "B", "B", "B", "Nb", "Nb", "Nb", "Nb", "Nb", "Nb", "Nb", "Nb", "Nb", "B", "B", "B", "B", "B", "B", "B", "B", "B", "B", "B", "B", "B", "B", "B", "B", "B", "B", "Nb", "Nb", "Nb", "Nb", "Nb", "Nb", "Nb", "Nb", "Nb", "B", "B", "B", "B", "B", "B", "B", "B", "B", "B", "B", "B", "B", "B", "B", "B", "B", "B", "Nb", "Nb", "Nb", "Nb", "Nb", "Nb", "Nb", "Nb", "Nb", "Tl", "Tl", "Tl", "Tl", "Tl", "Tl", "Tl", "Tl", "Tl", "Tl", "Tl", "Tl", "Tl", "Tl", "Tl", "Tl", "Tl", "Tl", "Tl", "Tl", "Tl", "Tl", "Tl", "Tl", "Tl", "Tl", "Tl", "Tl"], "positions_angstrom": [[4.65, 6.262, 13.637], [1.551, 0.894, 13.639], [3.103, 3.576, 13.632], [7.746, 6.264, 13.633], [4.651, 0.896, 13.63], [6.197, 3.577, 13.633], [10.852, 6.266, 13.633], [7.749, 0.897, 13.638], [9.299, 3.576, 13.631], [6.204, 7.156, 13.637], [3.103, 1.79, 13.63], [4.65, 4.469, 13.633], [9.303, 7.158, 13.637], [6.198, 1.79, 13.63], [7.748, 4.475, 13.634], [12.396, 7.155, 13.638], [9.298, 1.794, 13.64], [10.848, 4.473, 13.635], [9.3, 0.0, 11.98], [10.848, 2.682, 11.972], [12.397, 5.366, 11.971], [3.102, -0.003, 11.971], [4.65, 2.683, 11.948], [6.197, 5.37, 11.969], [6.204, 0.0, 11.968], [7.749, 2.688, 11.967], [9.3, 5.37, 11.976], [4.65, 6.265, 10.332], [1.549, 0.894, 10.332], [3.099, 3.58, 10.33], [7.749, 6.264, 10.332], [4.649, 0.894, 10.33], [6.201, 3.58, 10.329], [10.85, 6.264, 10.332], [7.751, 0.893, 10.332], [9.3, 3.579, 10.332], [6.2, 7.159, 10.333], [3.098, 1.789, 10.33], [4.65, 4.475, 10.33], [9.299, 7.157, 10.331], [6.2, 1.788, 10.329], [7.751, 4.474, 10.331], [12.399, 7.158, 10.333], [9.299, 1.789, 10.333], [10.849, 4.475, 10.331], [0.0, 0.0, 8.665], [1.55, 2.684, 8.665], [3.1, 5.369, 8.665], [3.1, 0.0, 8.665], [4.65, 2.684, 8.665], [6.199, 5.369, 8.665], [6.199, 0.0, 8.665], [7.749, 2.684, 8.665], [9.299, 5.369, 8.665], [4.649, 6.264, 6.991], [1.549, 0.895, 6.991], [3.099, 3.579, 6.991], [7.749, 6.264, 6.991], [4.649, 0.895, 6.991], [6.199, 3.579, 6.991], [10.848, 6.264, 6.991], [7.749, 0.895, 6.991], [9.299, 3.579, 6.991], [6.2, 7.159, 6.991], [3.1, 1.79, 6.991], [4.65, 4.474, 6.991], [9.3, 7.159, 6.991], [6.2, 1.79, 6.991], [7.75, 4.474, 6.991], [12.4, 7.159, 6.991], [9.3, 1.79, 6.991], [10.85, 4.474, 6.991], [0.0, 0.0, 5.5], [1.55, 2.685, 5.5], [3.1, 5.369, 5.5], [3.1, 0.0, 5.5], [4.65, 2.685, 5.5], [6.2, 5.369, 5.5], [6.2, 0.0, 5.5], [7.749, 2.685, 5.5], [9.299, 5.369, 5.5], [11.92, 8.288, 16.228], [15.228, 9.426, 16.255], [15.88, 12.956, 16.243], [18.551, 10.621, 15.991], [14.548, 6.06, 16.236], [21.963, 11.755, 16.209], [17.85, 7.079, 16.24], [10.584, 6.775, 19.192], [13.892, 7.931, 19.142], [14.554, 11.373, 19.172], [17.262, 9.074, 19.124], [17.868, 12.506, 19.155], [20.537, 10.246, 19.156], [16.529, 5.634, 19.181], [11.906, 8.319, 21.819], [15.227, 9.469, 21.819], [15.892, 12.92, 21.819], [18.548, 10.62, 21.819], [14.563, 6.018, 21.819], [21.87, 11.77, 21.819], [17.884, 7.168, 21.819], [10.578, 6.785, 24.578], [13.899, 7.935, 24.578], [14.563, 11.386, 24.578], [17.22, 9.086, 24.578], [17.884, 12.537, 24.578], [20.541, 10.236, 24.578], [16.556, 5.634, 24.578]]}, "work_of_adhesion_is_capped": "The calculated work to part is larger than the metal's own work of cohesion, so the work of adhesion is the latter. The work to part is the interface's, and a margin of under about 0.1 J/m² doesn't settle which would break first.", "run_times": ["search of a film's placings with PET-MAD (109 atoms): 28 s on 16 vCPUs (AMD EPYC).", "r²SCAN+rVV10 relaxation of a slab, 5 runs (28 to 109 atoms): 31 to 164 s each on 16 vCPUs (AMD EPYC, Intel Xeon)."]}